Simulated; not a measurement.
{"material": "amorphous Y₄₄Zr₂₅Al₂₂Hf₉ oxide", "family": "amorphous high-κ oxides", "design": {"base": "Y", "second": "Zr", "second_percent": 25, "third": "Al", "third_percent": 22, "fourth": "Hf", "fourth_percent": 9, "nitrogen": 0}, "nominal_atomic_percent": {"Al": 8.24, "Hf": 3.37, "O": 62.55, "Y": 16.48, "Zr": 9.36}, "method": "One cell of this glass, which learned potentials quenched from the melt and DFT then relaxed. One cell's values scatter about the glass's. Springs kept the hot anions from pairing. So fast a quench leaves more disorder than a real glass has, and the composition may really crystallise or unmix. VASP then calculated the cells in r²SCAN+rVV10 at one k-point, without spin. A cell counts as relaxed if no force is over 0.15 eV/Å. A learned potential proposes how the ions follow a strain or a field, and directions in which it slides are pinned. That can leave one cell's modulus a fifth too high. The moduli are Voigt's averages, an upper bound. Neighbours are counted within 1.32 times the cation's usual distance to its three nearest anions, and their means are over the cations. The mean bond length averages each kind of bond's median. The formation energy is from the elements' crystals and molecules, whose runs had their own cutoff and k-meshes, with no correction. The electrons' responses are plain r²SCAN's. The spectrum is of independent electrons on a finer mesh, with the empty bands raised by HSE06's shift. Tauc's line is fitted where α is 30,000 to 200,000 per cm, and no gap is given where it ends well below the cells' lowest transitions. The index is at 633 nm, from ε∞ in a finite field, with that spectrum's dispersion.", "check_against_measurements": {"summary": "Against measurements on dense films and bulk glasses of oxides and oxynitrides, this method's mean error, and its root-mean-square error in a change, were: density 1% low and 5% (45 cases); Young's modulus 18% low and 21% (29 cases); index 1% high and 3% (34 cases); dielectric constant κ 3% low and 37% (76 cases); Tauc gap 13% low and 23% (31 cases, and 1 with no value). Over amorphous materials of all sorts, they were 1% high and 2% for 50 bond lengths, and 1% high and 13% for 53 coordination numbers. No formation energy or thermal conductivity was compared.", "properties": {"density": {"bar": "met", "least_change_taken_as_resolved": "12%"}, "Young's modulus": {"bar": "missed, with an error in a change of 21% (23% among films), against a bar of 11% and 64% for predicting no change", "least_change_taken_as_resolved": "26%"}, "refractive index": {"bar": "missed, with an error in a change of 4.1% among films, against a bar of 3.5% and 19% for predicting no change", "least_change_taken_as_resolved": "7%"}, "dielectric constant κ": {"bar": "missed, with an error in a change of 37% (45% among films), against a bar of 15% and 90% for predicting no change", "least_change_taken_as_resolved": "57%"}, "Tauc gap": {"bar": "missed, with an error in a change of 23%, against a bar of 9% and 39% for predicting no change", "least_change_taken_as_resolved": "26%"}, "mean bond length": {"bar": "missed, with an error in a change of 2.7% among films, against a bar of 2% and 22% for predicting no change", "least_change_taken_as_resolved": "4%"}, "mean coordination number": {"bar": "missed, with an error in a change of 13% (15% among films), against a bar of 10% and 69% for predicting no change", "least_change_taken_as_resolved": "17%"}}}, "atoms_in_the_cell": {"Al": 8, "Hf": 4, "O": 62, "Y": 16, "Zr": 9}, "density_g_per_cm3": 5.809, "youngs_modulus_gpa": 143.13, "mean_coordination": 6.649, "mean_bond_length_angstrom": 2.194, "formation_energy_ev_per_atom": -3.7, "bulk_modulus_gpa": 111.013, "shear_modulus_gpa": 55.688, "failures": [], "structure_from_the_learned_potential": {"cubic_cell_side_angstrom": 10.622, "positions_angstrom": {"Al": [[3.172, 0.276, 4.82], [5.334, 2.259, 5.559], [0.671, 9.76, 5.194], [5.829, 10.241, 6.64], [3.883, 5.341, 7.042], [8.11, 0.52, 0.679], [1.467, 7.967, 3.48], [6.51, 7.18, 7.284]], "Hf": [[3.883, 2.638, 8.466], [0.897, 6.914, 6.595], [2.866, 9.886, 1.808], [9.377, 9.031, 2.375]], "O": [[10.549, 5.581, 10.389], [5.716, 2.975, 9.281], [4.733, 6.877, 6.99], [8.073, 4.515, 3.897], [7.503, 9.387, 1.512], [4.972, 9.437, 8.54], [9.628, 7.402, 1.273], [1.242, 6.26, 3.022], [4.724, 4.084, 6.12], [6.444, 6.622, 9.046], [2.924, 3.005, 10.233], [0.965, 8.836, 1.867], [9.881, 3.552, 1.923], [1.842, 1.154, 1.75], [0.367, 3.268, 4.969], [3.547, 1.945, 5.156], [3.181, 8.039, 2.87], [8.243, 2.218, 0.086], [1.858, 10.241, 3.772], [9.945, 6.328, 5.271], [10.532, 5.508, 7.71], [2.817, 3.854, 2.794], [5.051, 6.169, 0.635], [7.641, 10.54, 9.659], [8.174, 9.761, 4.235], [8.294, 1.582, 3.392], [2.022, 7.475, 8.24], [0.052, 0.282, 8.541], [8.171, 7.271, 3.4], [5.706, 8.685, 3.429], [8.156, 4.292, 8.883], [4.859, 8.722, 0.693], [2.145, 9.365, 10.339], [7.104, 2.961, 6.01], [5.15, 6.045, 3.642], [9.71, 0.232, 1.437], [6.189, 0.666, 5.082], [10.003, 8.317, 9.477], [4.229, 0.279, 3.1], [5.516, 3.725, 1.203], [10.416, 8.591, 4.05], [9.274, 2.294, 6.969], [3.999, 5.03, 8.777], [6.417, 8.543, 6.07], [2.685, 1.049, 8.439], [10.286, 8.848, 6.531], [2.351, 3.512, 7.39], [7.816, 5.158, 0.751], [10.274, 0.644, 5.036], [1.815, 0.096, 6.189], [6.421, 0.964, 1.386], [2.418, 6.422, 0.128], [5.665, 3.013, 3.808], [7.689, 0.049, 7.065], [4.158, 9.836, 5.919], [2.507, 5.773, 5.996], [5.294, 1.382, 7.308], [3.926, 0.568, 0.329], [7.286, 5.977, 6.121], [8.236, 7.822, 7.585], [0.325, 2.924, 9.472], [1.926, 8.179, 5.278]], "Y": [[2.435, 3.843, 4.904], [9.755, 5.694, 2.874], [1.679, 4.753, 9.265], [9.129, 4.437, 6.238], [7.437, 2.106, 8.32], [7.372, 3.154, 2.212], [8.78, 6.469, 9.259], [3.311, 5.82, 2.087], [2.764, 9.622, 7.803], [1.468, 1.12, 10.228], [0.058, 1.751, 3.053], [4.183, 7.264, 9.548], [6.436, 7.346, 1.953], [4.0, 2.319, 1.821], [4.341, 7.859, 4.912], [0.771, 1.838, 7.025]], "Zr": [[8.333, 1.172, 5.367], [6.373, 10.477, 3.194], [6.266, 4.761, 4.742], [9.187, 9.665, 8.238], [8.516, 7.969, 5.314], [6.123, 4.733, 10.202], [0.84, 7.732, 0.128], [9.509, 3.777, 10.535], [5.536, 10.24, 10.359]]}}, "structure_relaxed_by_dft": {"cubic_cell_side_angstrom": 10.599, "positions_angstrom": {"Al": [[3.171, 0.251, 4.781], [5.331, 2.236, 5.545], [0.654, 9.727, 5.171], [5.81, 10.206, 6.646], [3.893, 5.298, 7.053], [8.106, 0.537, 0.652], [1.483, 7.975, 3.469], [6.492, 7.175, 7.332]], "Hf": [[3.912, 2.595, 8.443], [0.911, 6.836, 6.552], [2.891, 9.822, 1.763], [9.344, 8.99, 2.354]], "O": [[10.494, 5.641, 10.207], [5.731, 2.923, 9.293], [4.702, 6.88, 7.061], [8.022, 4.517, 3.853], [7.465, 9.327, 1.477], [4.974, 9.445, 8.504], [9.577, 7.326, 1.248], [1.263, 6.23, 3.124], [4.751, 4.054, 6.129], [6.359, 6.694, 9.11], [2.929, 2.978, 10.193], [0.967, 8.772, 1.827], [9.845, 3.618, 1.868], [1.843, 1.101, 1.726], [0.499, 3.159, 4.865], [3.556, 1.921, 5.133], [3.191, 7.993, 2.85], [8.239, 2.239, 0.044], [1.874, 10.134, 3.742], [9.846, 6.311, 5.338], [0.22, 5.223, 7.529], [2.755, 3.794, 2.734], [4.981, 6.182, 0.662], [7.63, 10.536, 9.617], [8.157, 9.744, 4.19], [8.289, 1.622, 3.367], [1.922, 7.44, 8.25], [0.086, 0.289, 8.47], [8.148, 7.268, 3.396], [5.688, 8.667, 3.491], [8.169, 4.4, 8.785], [4.815, 8.74, 0.732], [2.204, 9.295, 10.279], [7.079, 2.946, 6.005], [5.1, 6.0, 3.653], [9.67, 0.217, 1.434], [6.18, 0.652, 5.07], [9.935, 8.42, 9.548], [4.223, 0.266, 3.077], [5.468, 3.75, 1.2], [10.392, 8.541, 4.024], [9.266, 2.321, 6.941], [4.069, 5.012, 8.8], [6.426, 8.525, 6.103], [2.679, 1.044, 8.377], [10.242, 8.821, 6.501], [2.47, 3.554, 7.353], [7.731, 5.192, 0.703], [10.245, 0.624, 5.0], [1.808, 0.103, 6.14], [6.432, 0.972, 1.371], [2.393, 6.366, 0.136], [5.634, 2.984, 3.784], [7.682, 0.059, 7.034], [4.15, 9.799, 5.9], [2.604, 5.809, 5.927], [5.295, 1.364, 7.286], [3.931, 0.584, 0.294], [7.191, 5.977, 6.13], [8.236, 7.746, 7.663], [0.328, 2.922, 9.461], [1.919, 8.166, 5.291]], "Y": [[2.5, 3.855, 4.857], [9.745, 5.671, 2.984], [1.704, 4.723, 9.225], [9.004, 4.519, 6.496], [7.438, 2.074, 8.301], [7.356, 3.171, 2.168], [8.578, 6.678, 9.64], [3.273, 5.775, 2.09], [2.719, 9.592, 7.751], [1.472, 1.124, 10.183], [0.092, 1.805, 3.037], [4.132, 7.302, 9.56], [6.346, 7.312, 2.019], [3.99, 2.292, 1.813], [4.3, 7.787, 4.951], [0.803, 1.892, 6.943]], "Zr": [[8.325, 1.198, 5.331], [6.359, 10.452, 3.181], [6.253, 4.724, 4.734], [9.189, 9.655, 8.176], [8.464, 7.96, 5.318], [5.996, 4.743, 10.152], [0.844, 7.698, 0.075], [9.477, 3.834, 10.444], [5.541, 10.229, 10.328]]}}, "run_times": ["melt and quench on the learned potential PET-MAD-S 1.6 (with VASP's single points, to correct its pressure), 6 runs (96 to 101 atoms): 5,768 to 7,948 s each on 4 vCPUs (AMD EPYC).", "r²SCAN+rVV10 relaxation in VASP, 6 runs (96 to 101 atoms): 329 to 530 s each on 16 vCPUs (AMD EPYC, Intel Xeon).", "r²SCAN response to a field in VASP, 4 runs (96 to 99 atoms): 1,444 to 2,175 s each on 16 vCPUs (AMD EPYC).", "r²SCAN+rVV10 force constants in VASP, 4 runs (96 to 99 atoms): 521 to 623 s each on 16 vCPUs (AMD EPYC).", "r²SCAN+rVV10 elastic constants in VASP, 6 runs (96 to 101 atoms): 805 to 1,355 s each on 16 vCPUs (AMD EPYC).", "HSE06 levels in VASP, 4 runs (96 to 99 atoms): 210 to 336 s each on 16 vCPUs (AMD EPYC).", "r²SCAN optical spectrum in VASP, 4 runs (96 to 99 atoms): 476 to 805 s each on 16 vCPUs (AMD EPYC, Intel Xeon)."]}